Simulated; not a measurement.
{"formula": "Mn3Sn", "space_group": "P6_3/mmc", "property": "the elastic constants, and the bulk, shear and Young's moduli, in a hybrid", "method": {"name": "small strains in a hybrid, starting from the crystal as relaxed in r²SCANh", "program": "dft", "run_in": "r²SCANh", "in_general": "The crystal is strained slightly along each independent direction, in the hybrid that relaxed it and its own magnetic order. Each cell's atoms are relaxed on a coarse k-mesh, and r²SCAN's change of stress on a fine one corrects for that, except in a magnetic or correlated insulator, or where a strain nearly closes r²SCAN's gap. The moduli are Hill's means at 0 K. The DFT code relaxes the crystal and each strained cell's atoms, and gives the stresses. Our own scripts combine them and fit the constants.", "caveats": ["Real crystals have a little extra Mn on the Sn sites. This is the ideal Mn₃Sn."]}, "caution": "Some of these results are doubtful; see the notes after them.", "structure": {"cell": {"a": 5.88, "c": 4.743}, "sites": [["Mn", "6h", 0.8367, 0.6734, 0.25], ["Sn", "2c", "1/3", "2/3", 0.25]], "relaxed_in": "r²SCANh", "starting_structure": "a measured one from the Crystallography Open Database"}, "values": {"bulk_modulus_in_GPa": 70, "shear_modulus_in_GPa": 41, "Young's_modulus_in_GPa": 102}, "notes_on_the_results": {"notes": ["The DFT code strained the relaxed crystal in r²SCANh. Its largest moment is 4.26 μB. Its stresses are corrected for a coarse k-mesh by runs of r²SCAN. r²SCAN has next to no gap there, so that correction is rough. With unscreened exchange a metal's shear constants may be further off. HSE06 is poor for d metals. In a magnetic alloy or element, r²SCANh has several states of the d orbitals, and one of lower symmetry may lie below this one. In our tests in HSE06 one did in four of eight such metals, by 0.04 to 0.21 eV per atom.", "Elastic constants in GPa (atoms relaxed under strains of about 2%, x along a and y in the plane of a and b, averaged over magnetic domains): C₁₁ = 122, C₁₂ = 38.4, C₁₃ = 46.9, C₃₃ = 124, C₄₄ = 42.1.", "A polycrystal, by Hill's mean: bulk modulus 70.1 GPa, shear modulus 40.8 GPa, Young's modulus 102 GPa, Poisson's ratio 0.26.", "With 30 k-points on the coarse mesh in place of 18, the bulk and shear moduli are 68.0 and 42.3 GPa, and single strains' stiffnesses move by up to 16%.", "Held at the hybrid's lattice and not its own, and with its atoms relaxed, r²SCAN gives a bulk modulus of 54.9 GPa and a shear modulus of 35.7 GPa."], "on_the_method": {"caveats": ["The DFT code strained the relaxed crystal in r²SCANh. Its largest moment is 4.26 μB. Its stresses are corrected for a coarse k-mesh by runs of r²SCAN.", "With 30 k-points on the coarse mesh in place of 18, the bulk and shear moduli are 68.0 and 42.3 GPa, and single strains' stiffnesses move by up to 16%.", "r²SCAN has next to no gap there, so that correction is rough. With unscreened exchange a metal's shear constants may be further off. HSE06 is poor for d metals. In a magnetic alloy or element, r²SCANh has several states of the d orbitals, and one of lower symmetry may lie below this one. In our tests in HSE06 one did in four of eight such metals, by 0.04 to 0.21 eV per atom."]}}, "run_times": {"this_calculation": ["r²SCAN relaxation in a fixed cell for the elastic constants, 7 runs (16 atoms, 720 k-points, spin-polarised, 4 steps): 4.7 to 17 min each on 16 vCPUs, summing to 79 min.", "r²SCANh relaxation in a fixed cell for the elastic constants, 7 runs (16 atoms, 18 k-points, spin-polarised): from 6.8 min to 11 min (both of those: 4 steps) on 16 vCPUs, summing to 63 min.", "r²SCAN single point for the elastic constants, 13 runs (16 atoms, spin-polarised): from 38 s (18 k-points) to 76 s (30 k-points) on 4 vCPUs (Intel Xeon), summing to 12 min.", "r²SCAN single point for the elastic constants, 7 runs (16 atoms, 720 k-points, spin-polarised): 3.0 to 5.5 min each on 16 vCPUs, summing to 29 min.", "r²SCANh single point for the elastic constants, 6 runs (16 atoms, 30 k-points, spin-polarised): 3.2 to 7.4 min each on 16 vCPUs, summing to 31 min.", "Together these used 55 vCPU-hours."]}}